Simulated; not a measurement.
{"formula": "BaTcO4", "space_group": "I4_1/a", "property": "altermagnetism and spin splitting", "method": {"name": "r²SCAN", "program": "dft", "known_error": "Its classing of a given order agreed with a second analysis for all 137 antiferromagnets in our tests, so it is as sure as the calculated order and structure."}, "notes": ["These values belong to the calculated collinear order, which may well not be the real one, and another order would have others.", "In the calculated order, spins are opposed in all of the Tc–Tc pairs at 4.25 Å and in none at 5.62 Å. The real crystal's pattern can be another.", "The remaining notes are on the crystal's structure and ground state.", "r²SCAN can choose the wrong magnetic order, or give one to a crystal that really has none."], "caution": "The crystal's structure or ground state is in some doubt; see the notes after the results.", "values": {"is_altermagnet": false, "largest_spin_moment_within_a_sphere_μB": 0.41}, "structure": {"origin_choice": 2, "cell": {"a": 5.623, "c": 12.737}, "sites": [["Ba", "4a", 0, 0.25, 0.125], ["Tc", "4b", 0, 0.25, 0.625], ["O", "16f", 0.1167, 0.0076, 0.6968]], "relaxed_in": "r²SCAN", "starting_structure": "a calculated one from the Open Quantum Materials Database"}, "ground_state": {"method": "r²SCAN", "program": "dft", "energy_above_hull_meV_per_atom": 0, "magnetic_order": "antiferromagnetic"}, "notes_on_the_results": {"notes": ["It isn't an altermagnet, since an inversion takes one spin's atoms to the other's, which makes the two spins' bands the same at every k-point. None of the orders that were searched is one.", "The remaining notes are on the crystal's structure and ground state.", "Without a U, the gap in r²SCAN of a compound with moments on an open d shell can be several times too narrow."]}}